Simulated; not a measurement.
{"material": "amorphous Ga₀.₇Tb₀.₃O₁.₅ on 4H-SiC", "family": "amorphous insulators on GaN and silicon carbide", "design": {"channel": "4H-SiC", "host": "Ga", "guest": "Tb", "share": 0.3, "nitrogen": 0}, "what": "one periodic stack of amorphous Ga₀.₇Tb₀.₃O₁.₅ and 4H-SiC(0001), with two interfaces", "formula": "Ga28Tb12C120H24O72Si120", "method": "Quenched from the melt with the learned potential PET-MAD, and partly relaxed in r²SCAN (our DFT code) with the channel's inner planes held. The barriers use this stack's line-up, HSE06 edges for the channel, and dielectric-dependent PBE0 edges for the vibrating glass. The channel is two mirrored halves, whose backs are capped with hydrogen and face each other across a gap.", "check_against_measurements": {"summary": "Barriers for holes were compared with 18 photoemission values from three groups, mostly of simple oxides on GaN. A change of insulator within one group's values was 0.63 eV off, against 1.03 eV for predicting no change, but among the metal oxides alone it was hardly better than predicting no change. Barriers for electrons failed the same check (1.6 eV off, no better than no change), and oxynitrides, the interface's own dipole and the other properties are unchecked.", "properties": {"barrier for holes": {"bar": "missed, with an error in a change of 0.63 eV, where 0.5 was allowed and predicting no change gives 1.03", "least_change_taken_as_resolved": "0.65 eV"}}, "failed": {"barrier for electrons": "an error in a change of 1.63 eV, against a bar of 0.50 and 1.60 for predicting no change"}}, "known_limit": "Against 12 measured cases on GaN and SiC, ten of this method's conduction edges were within about 0.8 eV, as often high as low. MgO's was about 3 eV too low, and that of an oxide of Al and Ti 1.5 eV too high. So a change in the barrier for electrons between insulators was no better than predicting none. Where our DFT code holds a lanthanide's 4f shell in the core, it uses pslibrary's PAW files with an added f projector. That projector was set by agreement with VASP, so a repeat in VASP isn't wholly independent.", "caveats": ["The learned potential treated Tb as Y. DFT has Tb with its 4f shell in the core, so the edges leave out any 4f levels.", "By our own rule, a cell is partly crystallised if its cations' strongest Bragg peak is over half a perfect crystal's. Glassy ones have 0.15 to 0.4 of it, and some lie between.", "The hybrid's gaps of these glasses can miss those of real films by about 2 eV either way. Silica's is 9.9 eV against a measured 8.9 (Afanas'ev and Stesmans, 2000), and MgO's barriers on GaN are 2.3 eV for holes and 0.1 for electrons, against a measured 1.2 and 2.8 (Supardan and colleagues, 2019)."], "quench_ps": 13.8, "partly_crystallised": false, "strongest_bragg_peak_of_the_cations": 0.228, "barriers_ev": {"electrons": -0.479, "holes": 2.445}, "r2scan_gap_at_one_k_point_ev": 1.947, "largest_force_left_ev_angstrom": 0.109, "structure_from_learned_potential": {"lattice_angstrom": [[9.228, 5.328, 0.0], [-9.228, 5.328, 0.0], [0.0, 0.0, 44.573]], "sites_fractional": [["Si", 0.9964, 0.5013, 0.6164], ["Si", 0.1639, 0.8392, 0.6148], ["Si", 0.9905, 0.9936, 0.6142], ["Si", 0.1635, 0.3373, 0.6162], ["Si", 0.3321, 0.6688, 0.6142], ["Si", 0.3287, 0.1673, 0.6139], ["Si", 0.4952, 0.4993, 0.6146], ["Si", 0.662, 0.8351, 0.614], ["Si", 0.4988, 0.0003, 0.615], ["Si", 0.6614, 0.3346, 0.6129], ["Si", 0.8307, 0.6637, 0.6153], ["Si", 0.8325, 0.17, 0.6154], ["C", 0.1642, 0.6693, 0.6019], ["C", 0.3323, 0.0027, 0.6007], ["C", 0.1605, 0.1664, 0.6018], ["C", 0.33, 0.5004, 0.601], ["C", 0.4969, 0.8336, 0.5998], ["C", 0.494, 0.3335, 0.5999], ["C", 0.6636, 0.6665, 0.6015], ["C", 0.8291, 0.0009, 0.6007], ["C", 0.6651, 0.168, 0.6009], ["C", 0.8315, 0.4994, 0.6004], ["C", 0.9957, 0.8311, 0.6], ["C", 0.999, 0.3364, 0.6012], ["Si", 0.1659, 0.6671, 0.5589], ["Si", 0.3333, 0.0004, 0.5584], ["Si", 0.1653, 0.1667, 0.5587], ["Si", 0.3326, 0.4999, 0.5584], ["Si", 0.4995, 0.8334, 0.558], ["Si", 0.4988, 0.3333, 0.5579], ["Si", 0.6661, 0.6664, 0.5587], ["Si", 0.8326, 0.0002, 0.5583], ["Si", 0.6666, 0.1668, 0.5585], ["Si", 0.8337, 0.5001, 0.5584], ["Si", 0.9992, 0.8326, 0.5582], ["Si", 0.9999, 0.334, 0.5588], ["C", 0.1667, 0.5, 0.5443], ["C", 0.3333, 0.8333, 0.5443], ["C", 0.1667, 1.0, 0.5443], ["C", 0.3333, 0.3333, 0.5443], ["C", 0.5, 0.6667, 0.5443], ["C", 0.5, 0.1667, 0.5443], ["C", 0.6667, 0.5, 0.5443], ["C", 0.8333, 0.8333, 0.5443], ["C", 0.6667, 1.0, 0.5443], ["C", 0.8333, 0.3333, 0.5443], ["C", 0.0, 0.6667, 0.5443], ["C", 0.0, 0.1667, 0.5443], ["Si", 0.1667, 0.5, 0.5018], ["Si", 0.3333, 0.8333, 0.5018], ["Si", 0.1667, 1.0, 0.5018], ["Si", 0.3333, 0.3333, 0.5018], ["Si", 0.5, 0.6667, 0.5018], ["Si", 0.5, 0.1667, 0.5018], ["Si", 0.6667, 0.5, 0.5018], ["Si", 0.8333, 0.8333, 0.5018], ["Si", 0.6667, 1.0, 0.5018], ["Si", 0.8333, 0.3333, 0.5018], ["Si", 0.0, 0.6667, 0.5018], ["Si", 0.0, 0.1667, 0.5018], ["C", 0.1667, 0.6667, 0.4877], ["C", 0.3333, 0.0, 0.4877], ["C", 0.1667, 0.1667, 0.4877], ["C", 0.3333, 0.5, 0.4877], ["C", 0.5, 0.8333, 0.4877], ["C", 0.5, 0.3333, 0.4877], ["C", 0.6667, 0.6667, 0.4877], ["C", 0.8333, 0.0, 0.4877], ["C", 0.6667, 0.1667, 0.4877], ["C", 0.8333, 0.5, 0.4877], ["C", 0.0, 0.8333, 0.4877], ["C", 0.0, 0.3333, 0.4877], ["Si", 0.1667, 0.6667, 0.4453], ["Si", 0.3333, 0.0, 0.4453], ["Si", 0.1667, 0.1667, 0.4453], ["Si", 0.3333, 0.5, 0.4453], ["Si", 0.5, 0.8333, 0.4453], ["Si", 0.5, 0.3333, 0.4453], ["Si", 0.6667, 0.6667, 0.4453], ["Si", 0.8333, 0.0, 0.4453], ["Si", 0.6667, 0.1667, 0.4453], ["Si", 0.8333, 0.5, 0.4453], ["Si", 0.0, 0.8333, 0.4453], ["Si", 0.0, 0.3333, 0.4453], ["C", 1.0, 0.5, 0.4313], ["C", 0.1667, 0.8333, 0.4313], ["C", 0.0, 0.0, 0.4313], ["C", 0.1667, 0.3333, 0.4313], ["C", 0.3333, 0.6667, 0.4313], ["C", 0.3333, 0.1667, 0.4313], ["C", 0.5, 0.5, 0.4313], ["C", 0.6667, 0.8333, 0.4313], ["C", 0.5, 1.0, 0.4313], ["C", 0.6667, 0.3333, 0.4313], ["C", 0.8333, 0.6667, 0.4313], ["C", 0.8333, 0.1667, 0.4313], ["Si", 1.0, 0.5, 0.3889], ["Si", 0.1667, 0.8333, 0.3889], ["Si", 0.0, 0.0, 0.3889], ["Si", 0.1667, 0.3333, 0.3889], ["Si", 0.3333, 0.6667, 0.3889], ["Si", 0.3333, 0.1667, 0.3889], ["Si", 0.5, 0.5, 0.3889], ["Si", 0.6667, 0.8333, 0.3889], ["Si", 0.5, 1.0, 0.3889], ["Si", 0.6667, 0.3333, 0.3889], ["Si", 0.8333, 0.6667, 0.3889], ["Si", 0.8333, 0.1667, 0.3889], ["C", 0.1667, 0.6667, 0.3747], ["C", 0.3333, 0.0, 0.3747], ["C", 0.1667, 0.1667, 0.3747], ["C", 0.3333, 0.5, 0.3747], ["C", 0.5, 0.8333, 0.3747], ["C", 0.5, 0.3333, 0.3747], ["C", 0.6667, 0.6667, 0.3747], ["C", 0.8333, 0.0, 0.3747], ["C", 0.6667, 0.1667, 0.3747], ["C", 0.8333, 0.5, 0.3747], ["C", 0.0, 0.8333, 0.3747], ["C", 0.0, 0.3333, 0.3747], ["H", 0.1667, 0.6667, 0.3507], ["H", 0.3333, 0.0, 0.3507], ["H", 0.1667, 0.1667, 0.3507], ["H", 0.3333, 0.5, 0.3507], ["H", 0.5, 0.8333, 0.3507], ["H", 0.5, 0.3333, 0.3507], ["H", 0.6667, 0.6667, 0.3507], ["H", 0.8333, 0.0, 0.3507], ["H", 0.6667, 0.1667, 0.3507], ["H", 0.8333, 0.5, 0.3507], ["H", 0.0, 0.8333, 0.3507], ["H", 0.0, 0.3333, 0.3507], ["Si", 0.0, 0.502, 0.0012], ["Si", 0.1676, 0.8365, 0.0007], ["Si", 0.0071, 0.0022, 0.9974], ["Si", 0.1685, 0.3339, 0.9989], ["Si", 0.3357, 0.6667, 0.0011], ["Si", 0.3367, 0.1694, 0.9991], ["Si", 0.5023, 0.5027, 0.9994], ["Si", 0.6684, 0.8346, 0.0002], ["Si", 0.4988, 0.0002, 0.9998], ["Si", 0.6682, 0.3342, 0.9993], ["Si", 0.835, 0.6708, 0.0008], ["Si", 0.8336, 0.165, 0.9987], ["C", 0.1678, 0.668, 0.0145], ["C", 0.3342, 0.0019, 0.0142], ["C", 0.1684, 0.1678, 0.0133], ["C", 0.3338, 0.4992, 0.0141], ["C", 0.5018, 0.8345, 0.0143], ["C", 0.5024, 0.3353, 0.0134], ["C", 0.6682, 0.669, 0.0143], ["C", 0.838, 0.001, 0.0127], ["C", 0.6684, 0.1671, 0.0134], ["C", 0.8337, 0.502, 0.0144], ["C", 0.0014, 0.8365, 0.0141], ["C", 0.9998, 0.3333, 0.0128], ["Si", 0.1668, 0.667, 0.0567], ["Si", 0.3335, 0.0005, 0.0564], ["Si", 0.1668, 0.1667, 0.0558], ["Si", 0.3333, 0.4994, 0.0563], ["Si", 0.5004, 0.8336, 0.0565], ["Si", 0.5003, 0.3335, 0.056], ["Si", 0.6667, 0.667, 0.0565], ["Si", 0.8346, 0.0002, 0.0558], ["Si", 0.6671, 0.1667, 0.056], ["Si", 0.8331, 0.5003, 0.0566], ["Si", 0.0002, 0.8346, 0.0564], ["Si", 0.9997, 0.3329, 0.056], ["C", 0.1667, 0.5, 0.0705], ["C", 0.3333, 0.8333, 0.0705], ["C", 0.1667, 1.0, 0.0705], ["C", 0.3333, 0.3333, 0.0705], ["C", 0.5, 0.6667, 0.0705], ["C", 0.5, 0.1667, 0.0705], ["C", 0.6667, 0.5, 0.0705], ["C", 0.8333, 0.8333, 0.0705], ["C", 0.6667, 1.0, 0.0705], ["C", 0.8333, 0.3333, 0.0705], ["C", 0.0, 0.6667, 0.0705], ["C", 0.0, 0.1667, 0.0705], ["Si", 0.1667, 0.5, 0.113], ["Si", 0.3333, 0.8333, 0.113], ["Si", 0.1667, 1.0, 0.113], ["Si", 0.3333, 0.3333, 0.113], ["Si", 0.5, 0.6667, 0.113], ["Si", 0.5, 0.1667, 0.113], ["Si", 0.6667, 0.5, 0.113], ["Si", 0.8333, 0.8333, 0.113], ["Si", 0.6667, 1.0, 0.113], ["Si", 0.8333, 0.3333, 0.113], ["Si", 0.0, 0.6667, 0.113], ["Si", 0.0, 0.1667, 0.113], ["C", 0.1667, 0.6667, 0.1271], ["C", 0.3333, 0.0, 0.1271], ["C", 0.1667, 0.1667, 0.1271], ["C", 0.3333, 0.5, 0.1271], ["C", 0.5, 0.8333, 0.1271], ["C", 0.5, 0.3333, 0.1271], ["C", 0.6667, 0.6667, 0.1271], ["C", 0.8333, 0.0, 0.1271], ["C", 0.6667, 0.1667, 0.1271], ["C", 0.8333, 0.5, 0.1271], ["C", 0.0, 0.8333, 0.1271], ["C", 0.0, 0.3333, 0.1271], ["Si", 0.1667, 0.6667, 0.1695], ["Si", 0.3333, 0.0, 0.1695], ["Si", 0.1667, 0.1667, 0.1695], ["Si", 0.3333, 0.5, 0.1695], ["Si", 0.5, 0.8333, 0.1695], ["Si", 0.5, 0.3333, 0.1695], ["Si", 0.6667, 0.6667, 0.1695], ["Si", 0.8333, 0.0, 0.1695], ["Si", 0.6667, 0.1667, 0.1695], ["Si", 0.8333, 0.5, 0.1695], ["Si", 0.0, 0.8333, 0.1695], ["Si", 0.0, 0.3333, 0.1695], ["C", 1.0, 0.5, 0.1835], ["C", 0.1667, 0.8333, 0.1835], ["C", 0.0, 0.0, 0.1835], ["C", 0.1667, 0.3333, 0.1835], ["C", 0.3333, 0.6667, 0.1835], ["C", 0.3333, 0.1667, 0.1835], ["C", 0.5, 0.5, 0.1835], ["C", 0.6667, 0.8333, 0.1835], ["C", 0.5, 1.0, 0.1835], ["C", 0.6667, 0.3333, 0.1835], ["C", 0.8333, 0.6667, 0.1835], ["C", 0.8333, 0.1667, 0.1835], ["Si", 1.0, 0.5, 0.226], ["Si", 0.1667, 0.8333, 0.226], ["Si", 0.0, 0.0, 0.226], ["Si", 0.1667, 0.3333, 0.226], ["Si", 0.3333, 0.6667, 0.226], ["Si", 0.3333, 0.1667, 0.226], ["Si", 0.5, 0.5, 0.226], ["Si", 0.6667, 0.8333, 0.226], ["Si", 0.5, 1.0, 0.226], ["Si", 0.6667, 0.3333, 0.226], ["Si", 0.8333, 0.6667, 0.226], ["Si", 0.8333, 0.1667, 0.226], ["C", 0.1667, 0.6667, 0.2401], ["C", 0.3333, 0.0, 0.2401], ["C", 0.1667, 0.1667, 0.2401], ["C", 0.3333, 0.5, 0.2401], ["C", 0.5, 0.8333, 0.2401], ["C", 0.5, 0.3333, 0.2401], ["C", 0.6667, 0.6667, 0.2401], ["C", 0.8333, 0.0, 0.2401], ["C", 0.6667, 0.1667, 0.2401], ["C", 0.8333, 0.5, 0.2401], ["C", 0.0, 0.8333, 0.2401], ["C", 0.0, 0.3333, 0.2401], ["H", 0.1667, 0.6667, 0.2641], ["H", 0.3333, 0.0, 0.2641], ["H", 0.1667, 0.1667, 0.2641], ["H", 0.3333, 0.5, 0.2641], ["H", 0.5, 0.8333, 0.2641], ["H", 0.5, 0.3333, 0.2641], ["H", 0.6667, 0.6667, 0.2641], ["H", 0.8333, 0.0, 0.2641], ["H", 0.6667, 0.1667, 0.2641], ["H", 0.8333, 0.5, 0.2641], ["H", 0.0, 0.8333, 0.2641], ["H", 0.0, 0.3333, 0.2641], ["O", 0.3393, 0.6711, 0.6515], ["Tb", 0.0055, 0.5205, 0.8801], ["O", 0.5007, 0.9892, 0.6509], ["Ga", 0.3449, 0.4966, 0.681], ["O", 0.8196, 0.3113, 0.8534], ["Ga", 0.8565, 0.6549, 0.7396], ["O", 0.3859, 0.5471, 0.9126], ["O", 0.3395, 0.0131, 0.7742], ["O", 0.6834, 0.3437, 0.9627], ["O", 0.0567, 0.38, 0.7595], ["O", 0.5217, 0.6845, 0.6998], ["O", 0.1866, 0.1613, 0.7547], ["Tb", 0.9636, 0.2865, 0.8176], ["O", 0.9242, 0.9271, 0.8025], ["O", 0.3219, 0.1703, 0.6519], ["O", 0.1945, 0.6676, 0.9097], ["Ga", 0.2011, 0.0917, 0.9356], ["Ga", 0.1473, 0.0267, 0.672], ["O", 0.7174, 0.1433, 0.9105], ["O", 0.2287, 0.5375, 0.7058], ["O", 0.3268, 0.663, 0.9643], ["Tb", 0.7946, 0.4111, 0.6874], ["O", 0.5268, 0.844, 0.758], ["O", 0.5197, 0.3355, 0.7632], ["O", 0.3633, 0.7987, 0.8129], ["Tb", 0.3446, 0.5484, 0.817], ["O", 0.1639, 0.9523, 0.9069], ["O", 0.7234, 0.0132, 0.8487], ["Ga", 0.6288, 0.9886, 0.9406], ["O", 0.5893, 0.7414, 0.8186], ["O", 0.8882, 0.5804, 0.9094], ["O", 0.9859, 0.6057, 0.7147], ["O", 0.6457, 0.3437, 0.6489], ["Tb", 0.6121, 0.6189, 0.8634], ["Tb", 0.1702, 0.0505, 0.8008], ["Ga", 0.5259, 0.864, 0.8409], ["O", 0.3418, 0.173, 0.9628], ["O", 0.5054, 0.515, 0.9634], ["O", 0.8259, 0.6546, 0.6517], ["Tb", 0.7504, 0.7496, 0.6835], ["O", 0.0235, 0.9978, 0.9599], ["Ga", 0.3723, 0.7051, 0.8994], ["Tb", 0.1694, 0.7005, 0.6832], ["O", 0.0002, 0.5165, 0.9633], ["O", 0.9017, 0.0261, 0.9075], ["O", 0.9945, 0.5067, 0.6533], ["O", 0.4817, 0.4844, 0.6521], ["Tb", 0.3843, 0.1442, 0.7334], ["O", 0.7596, 0.5795, 0.8302], ["Ga", 0.1763, 0.6812, 0.9495], ["Tb", 0.9116, 0.8161, 0.9205], ["Ga", 0.4851, 0.3184, 0.6739], ["O", 0.8689, 0.8285, 0.8633], ["O", 0.4961, 0.998, 0.9635], ["Tb", 0.7098, 0.4222, 0.7923], ["O", 0.2578, 0.0919, 0.8476], ["O", 0.2403, 0.6904, 0.7576], ["O", 0.1113, 0.5219, 0.8285], ["Ga", 0.0578, 0.5498, 0.7483], ["O", 0.5453, 0.8347, 0.9145], ["O", 0.6962, 0.6259, 0.7655], ["O", 0.167, 0.354, 0.6538], ["O", 0.6832, 0.6731, 0.9088], ["Ga", 0.825, 0.5046, 0.9462], ["O", 0.0432, 0.1779, 0.851], ["O", 0.8857, 0.8357, 0.7266], ["O", 0.5623, 0.2456, 0.7018], ["O", 0.0649, 0.1438, 0.6959], ["O", 0.3891, 0.5233, 0.7573], ["Ga", 0.168, 0.7185, 0.8239], ["O", 0.1777, 0.9852, 0.7096], ["Ga", 0.2398, 0.2448, 0.8644], ["O", 0.1634, 0.8586, 0.6513], ["O", 0.8774, 0.0581, 0.7508], ["Ga", 0.5552, 0.6669, 0.9377], ["Ga", 0.3904, 0.6886, 0.7305], ["O", 0.8418, 0.1805, 0.6518], ["Ga", 0.9906, 0.2464, 0.6789], ["O", 0.077, 0.8056, 0.8064], ["Ga", 0.868, 0.223, 0.7483], ["Ga", 0.2242, 0.3901, 0.9257], ["Ga", 0.3808, 0.869, 0.7737], ["Ga", 0.2151, 0.3476, 0.7615], ["O", 0.8219, 0.1453, 0.9614], ["O", 0.4176, 0.6893, 0.8608], ["O", 0.0474, 0.3633, 0.9081], ["Ga", 0.9046, 0.7713, 0.8258], ["O", 0.8868, 0.2864, 0.7088], ["O", 0.156, 0.3213, 0.9625], ["O", 0.3853, 0.8368, 0.7044], ["O", 0.2344, 0.2387, 0.9065], ["O", 0.909, 0.5585, 0.7685], ["Tb", 0.7222, 0.8417, 0.7757], ["Ga", 0.498, 0.8398, 0.6726], ["Ga", 0.6748, 0.1392, 0.8706], ["O", 0.7046, 0.5482, 0.7106], ["O", 0.4721, 1.0, 0.8635], ["Ga", 0.2682, 0.9562, 0.8731], ["O", 0.9785, 0.9733, 0.6507], ["O", 0.3929, 0.4212, 0.8502], ["Ga", 0.5375, 0.4871, 0.7389], ["O", 0.1463, 0.7637, 0.8619], ["O", 0.6666, 0.8375, 0.9629], ["O", 0.3976, 0.3753, 0.7054], ["O", 0.8373, 0.6711, 0.9636], ["Ga", 0.8878, 0.0102, 0.8663], ["O", 0.7882, 0.2552, 0.7826], ["Ga", 0.9065, 0.1899, 0.9233], ["O", 0.6538, 0.8371, 0.6511], ["O", 0.161, 0.8306, 0.9639], ["O", 0.191, 0.318, 0.8028], ["Ga", 0.0261, 0.0344, 0.7299]]}, "structure_after_r2scan": {"lattice_angstrom": [[9.228, 5.328, 0.0], [-9.228, 5.328, 0.0], [0.0, 0.0, 44.573]], "sites_fractional": [["Si", 0.9991, 0.502, 0.6163], ["Si", 0.1649, 0.8372, 0.6143], ["Si", 0.995, 0.9966, 0.6138], ["Si", 0.1636, 0.3338, 0.6155], ["Si", 0.3317, 0.6706, 0.6137], ["Si", 0.3308, 0.1669, 0.6138], ["Si", 0.4961, 0.5011, 0.616], ["Si", 0.6636, 0.8339, 0.6152], ["Si", 0.5001, 0.004, 0.6137], ["Si", 0.6634, 0.3365, 0.6132], ["Si", 0.8337, 0.6656, 0.6152], ["Si", 0.8329, 0.17, 0.615], ["C", 0.1644, 0.6688, 0.6011], ["C", 0.3325, 0.0024, 0.6002], ["C", 0.1637, 0.167, 0.6011], ["C", 0.3305, 0.5008, 0.6017], ["C", 0.4998, 0.8354, 0.6001], ["C", 0.4956, 0.3352, 0.6006], ["C", 0.6646, 0.6668, 0.602], ["C", 0.8299, 0.0006, 0.6013], ["C", 0.667, 0.1703, 0.6005], ["C", 0.833, 0.5, 0.6006], ["C", 0.9977, 0.8328, 0.6], ["C", 1.0, 0.3356, 0.6013], ["Si", 0.1657, 0.6668, 0.5585], ["Si", 0.333, 0.0003, 0.558], ["Si", 0.1661, 0.1668, 0.5584], ["Si", 0.3327, 0.4997, 0.5586], ["Si", 0.5002, 0.8336, 0.5581], ["Si", 0.499, 0.3338, 0.5582], ["Si", 0.6661, 0.6665, 0.5589], ["Si", 0.8323, 0.9998, 0.5585], ["Si", 0.6672, 0.1674, 0.5582], ["Si", 0.8339, 0.5001, 0.5584], ["Si", 0.9995, 0.8328, 0.5581], ["Si", 0.0001, 0.3339, 0.5587], ["C", 0.1667, 0.5, 0.5443], ["C", 0.3333, 0.8333, 0.5443], ["C", 0.1667, 1.0, 0.5443], ["C", 0.3333, 0.3333, 0.5443], ["C", 0.5, 0.6667, 0.5443], ["C", 0.5, 0.1667, 0.5443], ["C", 0.6667, 0.5, 0.5443], ["C", 0.8333, 0.8333, 0.5443], ["C", 0.6667, 1.0, 0.5443], ["C", 0.8333, 0.3333, 0.5443], ["C", 0.0, 0.6667, 0.5443], ["C", 0.0, 0.1667, 0.5443], ["Si", 0.1667, 0.5, 0.5018], ["Si", 0.3333, 0.8333, 0.5018], ["Si", 0.1667, 1.0, 0.5018], ["Si", 0.3333, 0.3333, 0.5018], ["Si", 0.5, 0.6667, 0.5018], ["Si", 0.5, 0.1667, 0.5018], ["Si", 0.6667, 0.5, 0.5018], ["Si", 0.8333, 0.8333, 0.5018], ["Si", 0.6667, 1.0, 0.5018], ["Si", 0.8333, 0.3333, 0.5018], ["Si", 0.0, 0.6667, 0.5018], ["Si", 0.0, 0.1667, 0.5018], ["C", 0.1667, 0.6667, 0.4877], ["C", 0.3333, 0.0, 0.4877], ["C", 0.1667, 0.1667, 0.4877], ["C", 0.3333, 0.5, 0.4877], ["C", 0.5, 0.8333, 0.4877], ["C", 0.5, 0.3333, 0.4877], ["C", 0.6667, 0.6667, 0.4877], ["C", 0.8333, 0.0, 0.4877], ["C", 0.6667, 0.1667, 0.4877], ["C", 0.8333, 0.5, 0.4877], ["C", 0.0, 0.8333, 0.4877], ["C", 0.0, 0.3333, 0.4877], ["Si", 0.1667, 0.6667, 0.4453], ["Si", 0.3333, 0.0, 0.4453], ["Si", 0.1667, 0.1667, 0.4453], ["Si", 0.3333, 0.5, 0.4453], ["Si", 0.5, 0.8333, 0.4453], ["Si", 0.5, 0.3333, 0.4453], ["Si", 0.6667, 0.6667, 0.4453], ["Si", 0.8333, 0.0, 0.4453], ["Si", 0.6667, 0.1667, 0.4453], ["Si", 0.8333, 0.5, 0.4453], ["Si", 0.0, 0.8333, 0.4453], ["Si", 0.0, 0.3333, 0.4453], ["C", 1.0, 0.5, 0.4313], ["C", 0.1667, 0.8333, 0.4313], ["C", 0.0, 0.0, 0.4313], ["C", 0.1667, 0.3333, 0.4313], ["C", 0.3333, 0.6667, 0.4313], ["C", 0.3333, 0.1667, 0.4313], ["C", 0.5, 0.5, 0.4313], ["C", 0.6667, 0.8333, 0.4313], ["C", 0.5, 1.0, 0.4313], ["C", 0.6667, 0.3333, 0.4313], ["C", 0.8333, 0.6667, 0.4313], ["C", 0.8333, 0.1667, 0.4313], ["Si", 1.0, 0.5, 0.3889], ["Si", 0.1667, 0.8333, 0.3889], ["Si", 0.0, 0.0, 0.3889], ["Si", 0.1667, 0.3333, 0.3889], ["Si", 0.3333, 0.6667, 0.3889], ["Si", 0.3333, 0.1667, 0.3889], ["Si", 0.5, 0.5, 0.3889], ["Si", 0.6667, 0.8333, 0.3889], ["Si", 0.5, 1.0, 0.3889], ["Si", 0.6667, 0.3333, 0.3889], ["Si", 0.8333, 0.6667, 0.3889], ["Si", 0.8333, 0.1667, 0.3889], ["C", 0.1667, 0.6667, 0.3747], ["C", 0.3333, 0.0, 0.3747], ["C", 0.1667, 0.1667, 0.3747], ["C", 0.3333, 0.5, 0.3747], ["C", 0.5, 0.8333, 0.3747], ["C", 0.5, 0.3333, 0.3747], ["C", 0.6667, 0.6667, 0.3747], ["C", 0.8333, 0.0, 0.3747], ["C", 0.6667, 0.1667, 0.3747], ["C", 0.8333, 0.5, 0.3747], ["C", 0.0, 0.8333, 0.3747], ["C", 0.0, 0.3333, 0.3747], ["H", 0.1667, 0.6667, 0.3507], ["H", 0.3333, 0.0, 0.3507], ["H", 0.1667, 0.1667, 0.3507], ["H", 0.3333, 0.5, 0.3507], ["H", 0.5, 0.8333, 0.3507], ["H", 0.5, 0.3333, 0.3507], ["H", 0.6667, 0.6667, 0.3507], ["H", 0.8333, 0.0, 0.3507], ["H", 0.6667, 0.1667, 0.3507], ["H", 0.8333, 0.5, 0.3507], ["H", 0.0, 0.8333, 0.3507], ["H", 0.0, 0.3333, 0.3507], ["Si", 0.0001, 0.4985, 0.0017], ["Si", 0.1675, 0.8324, 0.0008], ["Si", 0.0072, 0.9985, 0.9977], ["Si", 0.1685, 0.3312, 0.9994], ["Si", 0.3364, 0.6639, 0.0016], ["Si", 0.3366, 0.1665, 0.9994], ["Si", 0.502, 0.4996, 0.9999], ["Si", 0.6686, 0.832, 0.0005], ["Si", 0.4987, 0.9975, 0.0], ["Si", 0.6676, 0.3304, 0.9997], ["Si", 0.8347, 0.6668, 0.0011], ["Si", 0.8335, 0.1616, 0.9989], ["C", 0.1681, 0.6651, 0.0147], ["C", 0.3338, 0.999, 0.0142], ["C", 0.1685, 0.1652, 0.0134], ["C", 0.334, 0.4967, 0.0144], ["C", 0.5022, 0.8324, 0.0146], ["C", 0.5022, 0.3325, 0.0136], ["C", 0.6685, 0.6666, 0.0144], ["C", 0.8384, 0.9984, 0.0128], ["C", 0.6682, 0.1641, 0.0136], ["C", 0.8336, 0.4988, 0.0145], ["C", 0.0014, 0.8329, 0.0141], ["C", 0.9997, 0.3303, 0.0131], ["Si", 0.1669, 0.6665, 0.0568], ["Si", 0.3334, 0.9999, 0.0563], ["Si", 0.1667, 0.1661, 0.0559], ["Si", 0.3332, 0.4989, 0.0565], ["Si", 0.5005, 0.8333, 0.0566], ["Si", 0.5002, 0.333, 0.0561], ["Si", 0.6669, 0.6667, 0.0565], ["Si", 0.8347, 0.9997, 0.0558], ["Si", 0.667, 0.1662, 0.0561], ["Si", 0.833, 0.4996, 0.0567], ["Si", 0.0002, 0.8338, 0.0564], ["Si", 0.9995, 0.3323, 0.0561], ["C", 0.1667, 0.5, 0.0705], ["C", 0.3333, 0.8333, 0.0705], ["C", 0.1667, 1.0, 0.0705], ["C", 0.3333, 0.3333, 0.0705], ["C", 0.5, 0.6667, 0.0705], ["C", 0.5, 0.1667, 0.0705], ["C", 0.6667, 0.5, 0.0705], ["C", 0.8333, 0.8333, 0.0705], ["C", 0.6667, 1.0, 0.0705], ["C", 0.8333, 0.3333, 0.0705], ["C", 0.0, 0.6667, 0.0705], ["C", 0.0, 0.1667, 0.0705], ["Si", 0.1667, 0.5, 0.113], ["Si", 0.3333, 0.8333, 0.113], ["Si", 0.1667, 1.0, 0.113], ["Si", 0.3333, 0.3333, 0.113], ["Si", 0.5, 0.6667, 0.113], ["Si", 0.5, 0.1667, 0.113], ["Si", 0.6667, 0.5, 0.113], ["Si", 0.8333, 0.8333, 0.113], ["Si", 0.6667, 1.0, 0.113], ["Si", 0.8333, 0.3333, 0.113], ["Si", 0.0, 0.6667, 0.113], ["Si", 0.0, 0.1667, 0.113], ["C", 0.1667, 0.6667, 0.1271], ["C", 0.3333, 0.0, 0.1271], ["C", 0.1667, 0.1667, 0.1271], ["C", 0.3333, 0.5, 0.1271], ["C", 0.5, 0.8333, 0.1271], ["C", 0.5, 0.3333, 0.1271], ["C", 0.6667, 0.6667, 0.1271], ["C", 0.8333, 0.0, 0.1271], ["C", 0.6667, 0.1667, 0.1271], ["C", 0.8333, 0.5, 0.1271], ["C", 0.0, 0.8333, 0.1271], ["C", 0.0, 0.3333, 0.1271], ["Si", 0.1667, 0.6667, 0.1695], ["Si", 0.3333, 0.0, 0.1695], ["Si", 0.1667, 0.1667, 0.1695], ["Si", 0.3333, 0.5, 0.1695], ["Si", 0.5, 0.8333, 0.1695], ["Si", 0.5, 0.3333, 0.1695], ["Si", 0.6667, 0.6667, 0.1695], ["Si", 0.8333, 0.0, 0.1695], ["Si", 0.6667, 0.1667, 0.1695], ["Si", 0.8333, 0.5, 0.1695], ["Si", 0.0, 0.8333, 0.1695], ["Si", 0.0, 0.3333, 0.1695], ["C", 1.0, 0.5, 0.1835], ["C", 0.1667, 0.8333, 0.1835], ["C", 0.0, 0.0, 0.1835], ["C", 0.1667, 0.3333, 0.1835], ["C", 0.3333, 0.6667, 0.1835], ["C", 0.3333, 0.1667, 0.1835], ["C", 0.5, 0.5, 0.1835], ["C", 0.6667, 0.8333, 0.1835], ["C", 0.5, 1.0, 0.1835], ["C", 0.6667, 0.3333, 0.1835], ["C", 0.8333, 0.6667, 0.1835], ["C", 0.8333, 0.1667, 0.1835], ["Si", 1.0, 0.5, 0.226], ["Si", 0.1667, 0.8333, 0.226], ["Si", 0.0, 0.0, 0.226], ["Si", 0.1667, 0.3333, 0.226], ["Si", 0.3333, 0.6667, 0.226], ["Si", 0.3333, 0.1667, 0.226], ["Si", 0.5, 0.5, 0.226], ["Si", 0.6667, 0.8333, 0.226], ["Si", 0.5, 1.0, 0.226], ["Si", 0.6667, 0.3333, 0.226], ["Si", 0.8333, 0.6667, 0.226], ["Si", 0.8333, 0.1667, 0.226], ["C", 0.1667, 0.6667, 0.2401], ["C", 0.3333, 0.0, 0.2401], ["C", 0.1667, 0.1667, 0.2401], ["C", 0.3333, 0.5, 0.2401], ["C", 0.5, 0.8333, 0.2401], ["C", 0.5, 0.3333, 0.2401], ["C", 0.6667, 0.6667, 0.2401], ["C", 0.8333, 0.0, 0.2401], ["C", 0.6667, 0.1667, 0.2401], ["C", 0.8333, 0.5, 0.2401], ["C", 0.0, 0.8333, 0.2401], ["C", 0.0, 0.3333, 0.2401], ["H", 0.1667, 0.6667, 0.2641], ["H", 0.3333, 0.0, 0.2641], ["H", 0.1667, 0.1667, 0.2641], ["H", 0.3333, 0.5, 0.2641], ["H", 0.5, 0.8333, 0.2641], ["H", 0.5, 0.3333, 0.2641], ["H", 0.6667, 0.6667, 0.2641], ["H", 0.8333, 0.0, 0.2641], ["H", 0.6667, 0.1667, 0.2641], ["H", 0.8333, 0.5, 0.2641], ["H", 0.0, 0.8333, 0.2641], ["H", 0.0, 0.3333, 0.2641], ["O", 0.3391, 0.685, 0.6505], ["Tb", 0.9978, 0.4956, 0.881], ["O", 0.5041, 0.006, 0.6499], ["Ga", 0.3233, 0.4362, 0.6806], ["O", 0.8118, 0.2856, 0.8535], ["Ga", 0.8593, 0.619, 0.7389], ["O", 0.3837, 0.5277, 0.9125], ["O", 0.3327, 0.9867, 0.7761], ["O", 0.6818, 0.3364, 0.9631], ["O", 0.0584, 0.3494, 0.7592], ["O", 0.5608, 0.6506, 0.7203], ["O", 0.1858, 0.1281, 0.7549], ["Tb", 0.9561, 0.2554, 0.8189], ["O", 0.9136, 0.897, 0.802], ["O", 0.3259, 0.1655, 0.6519], ["O", 0.1884, 0.6402, 0.9106], ["Ga", 0.2027, 0.0709, 0.9366], ["Ga", 0.1527, 0.0114, 0.6715], ["O", 0.7138, 0.1214, 0.9103], ["O", 0.2582, 0.5298, 0.7041], ["O", 0.3295, 0.6592, 0.9649], ["Tb", 0.8057, 0.3767, 0.6869], ["O", 0.5259, 0.832, 0.76], ["O", 0.5186, 0.3135, 0.7624], ["O", 0.354, 0.7652, 0.8131], ["Tb", 0.3397, 0.5157, 0.8168], ["O", 0.1681, 0.933, 0.9076], ["O", 0.7184, 0.9878, 0.8487], ["Ga", 0.6224, 0.9745, 0.9412], ["O", 0.5855, 0.7138, 0.8174], ["O", 0.8818, 0.5627, 0.9094], ["O", 0.9911, 0.5683, 0.7146], ["O", 0.6508, 0.3435, 0.6497], ["Tb", 0.605, 0.5909, 0.865], ["Tb", 0.1608, 0.0226, 0.8022], ["Ga", 0.525, 0.8359, 0.8393], ["O", 0.3421, 0.1681, 0.9631], ["O", 0.506, 0.5099, 0.964], ["O", 0.8363, 0.6614, 0.6512], ["Tb", 0.7326, 0.7113, 0.6857], ["O", 0.0244, 0.9902, 0.9602], ["Ga", 0.3657, 0.6826, 0.8986], ["Tb", 0.1769, 0.6937, 0.6842], ["O", 0.0005, 0.5121, 0.9639], ["O", 0.8939, 0.0029, 0.9079], ["O", 0.003, 0.5072, 0.6531], ["O", 0.4859, 0.4936, 0.6538], ["Tb", 0.3888, 0.1172, 0.7347], ["O", 0.7501, 0.5499, 0.8309], ["Ga", 0.1781, 0.6729, 0.9498], ["Tb", 0.9107, 0.8017, 0.9213], ["Ga", 0.4936, 0.2856, 0.6758], ["O", 0.8632, 0.8027, 0.8633], ["O", 0.4944, 0.9933, 0.9638], ["Tb", 0.7087, 0.3959, 0.7924], ["O", 0.2539, 0.0671, 0.8485], ["O", 0.2438, 0.6734, 0.7537], ["O", 0.1073, 0.493, 0.8287], ["Ga", 0.0625, 0.5201, 0.749], ["O", 0.5303, 0.8158, 0.9161], ["O", 0.7074, 0.5926, 0.7667], ["O", 0.1607, 0.331, 0.6537], ["O", 0.6806, 0.6648, 0.9098], ["Ga", 0.8247, 0.4957, 0.9469], ["O", 0.0363, 0.1493, 0.8524], ["O", 0.8931, 0.8026, 0.7257], ["O", 0.568, 0.2078, 0.702], ["O", 0.0802, 0.129, 0.6979], ["O", 0.3806, 0.486, 0.7634], ["Ga", 0.161, 0.6895, 0.8249], ["O", 0.1841, 0.9572, 0.7082], ["Ga", 0.2322, 0.2169, 0.8655], ["O", 0.1663, 0.8513, 0.6512], ["O", 0.8773, 0.0233, 0.7495], ["Ga", 0.5512, 0.659, 0.9382], ["Ga", 0.4052, 0.6767, 0.7307], ["O", 0.8397, 0.1803, 0.6519], ["Ga", 0.981, 0.1983, 0.6779], ["O", 0.0677, 0.7757, 0.8083], ["Ga", 0.8683, 0.189, 0.7487], ["Ga", 0.222, 0.3711, 0.9258], ["Ga", 0.3733, 0.8426, 0.775], ["Ga", 0.2118, 0.3106, 0.7637], ["O", 0.8209, 0.1386, 0.9617], ["O", 0.4225, 0.6668, 0.861], ["O", 0.0434, 0.3406, 0.9079], ["Ga", 0.8911, 0.7418, 0.8255], ["O", 0.8864, 0.2445, 0.7088], ["O", 0.1553, 0.3194, 0.9631], ["O", 0.4115, 0.8247, 0.704], ["O", 0.229, 0.2162, 0.9075], ["O", 0.915, 0.5285, 0.7689], ["Tb", 0.7143, 0.805, 0.7726], ["Ga", 0.4998, 0.8546, 0.6683], ["Ga", 0.6678, 0.1125, 0.8705], ["O", 0.7122, 0.5109, 0.7099], ["O", 0.4682, 0.9746, 0.8632], ["Ga", 0.2675, 0.9323, 0.8734], ["O", 0.9919, 0.9907, 0.6505], ["O", 0.3848, 0.3922, 0.8513], ["Ga", 0.5391, 0.475, 0.7398], ["O", 0.1501, 0.7386, 0.8631], ["O", 0.6661, 0.8329, 0.9632], ["O", 0.4001, 0.343, 0.7047], ["O", 0.837, 0.663, 0.9639], ["Ga", 0.8792, 0.9821, 0.8668], ["O", 0.786, 0.2216, 0.7822], ["Ga", 0.903, 0.169, 0.9237], ["O", 0.6513, 0.8302, 0.6533], ["O", 0.1614, 0.8229, 0.9639], ["O", 0.1774, 0.2735, 0.8042], ["Ga", 0.0282, 0.0014, 0.7298]]}, "definitions": "The barrier for holes is the channel's valence edge less the insulator's, and that for electrons is the insulator's conduction edge less the channel's. By our own rule, the glass's valence edge passes over one filled level for every 20 anions, which in oxides usually puts it 0.2 to 0.7 eV under the highest, and with nitrogen can put it further. Its conduction edge passes over up to as many empty levels that are spread over fewer than ten atoms.", "run_times": ["r²SCAN and HSE06 on the channel's crystal in our DFT code (8 atoms): 8 s on 16 vCPUs (Intel Xeon).", "melt, quench and vibrations of the glass with PET-MAD, 6 runs (115 atoms): 1,170 to 2,497 s each on 4 vCPUs (AMD EPYC, Intel Xeon).", "r²SCAN relaxation of the glass in our DFT code, 6 runs (115 atoms): 179 to 767 s each on 16 vCPUs (Intel Xeon).", "levels of the glass in our DFT code, once with HSE06 and twice with dielectric-dependent PBE0, 6 runs (115 atoms): 615 to 2,242 s each on 16 vCPUs (Intel Xeon).", "melt and quench of the insulator on the channel with PET-MAD, 10 runs (280 atoms): 1,416 to 3,960 s each on 16 vCPUs (AMD EPYC).", "r²SCAN relaxation of the stack in our DFT code, 10 runs (376 atoms): 241 to 422 s each on 16 vCPUs (Intel Xeon)."]}